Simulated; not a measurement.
{"formula": "KBa2PaO5", "space_group": "Immm", "property": "band gap", "method": {"name": "HSE06, without phonons or spin–orbit coupling, but for the values that name the coupling", "program": "dft", "known_error": "In our three tests on gaps that end in an empty f level, HSE06 without spin–orbit coupling lay 0 to 1.1 eV above the measured optical gap."}, "notes": ["The change that spin–orbit coupling makes to the gap is from HSE06 made self-consistent with it.", "Coordinates of k are in the reciprocal axes of the conventional cell.", "The remaining notes are on the crystal's structure and ground state.", "Few compounds of Pa have been made, so a missing competing phase is likelier than usual."], "values": {"band_gap_eV": 4.34, "gap_type": "indirect", "valence_top_at": "zone-boundary point k = (0, 0, 1)", "conduction_bottom_at": "Γ", "least_direct_gap_eV": 4.65, "least_direct_gap_at": "Γ", "band_gap_with_spin_orbit_eV": 4.03, "least_direct_gap_with_spin_orbit_eV": 4.33}, "structure": {"cell": {"a": 4.412, "b": 6.548, "c": 12.514}, "sites": [["K", "2a", 0, 0, 0], ["Ba", "4j", 0.5, 0, 0.2745], ["Pa", "2c", 0.5, 0.5, 0], ["O", "2d", 0.5, 0, 0.5], ["O", "8l", 0, 0.2197, 0.3696]], "relaxed_in": "r²SCAN", "starting_structure": "a calculated one from the Alexandria database"}, "ground_state": {"method": "r²SCAN", "program": "dft", "energy_above_hull_meV_per_atom": 40, "band_gap_eV": 3.29, "band_gap_with_spin_orbit_eV": 3.01, "magnetic_order": "none"}, "run_times": {"this_property": ["HSE06 single point with band energies, 2 runs (9 atoms): 39 s (36 k-points, bands at 5 k-points) and 40 s (32 k-points, bands at 1 k-point) on 16 vCPUs (Intel Xeon).", "HSE06+SOC single point with band energies (9 atoms, 32 k-points, bands at 1 k-point): 3.0 min on 16 vCPUs (Intel Xeon).", "Together these used 70 vCPU-minutes."]}}